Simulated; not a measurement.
{"formula": "LaNbO4", "space_group": "C2/c", "property": "point defect", "of": {"defect": "Ti on Nb's site"}, "method": {"name": "r²SCAN supercell at one k-point, searched from several starting structures in PBEsol, relaxed in VASP, given its energies by single points in our DFT code, corrected for its size, and set against HSE06's band edges", "program": "VASP 6.6.1 for the supercells' structures, with our DFT code for their energies, our DFT code for the band edges and the permittivity, and pydefect 0.10.1 for the correction", "known_error": "Twenty-four acceptors' levels were 0.26 eV from measured ones on average, and mostly too deep; formation energies were 0.5 eV off for Schottky and Frenkel pairs, nearly all in halides, and a like calculation of neutral oxygen vacancies was 0.8 eV off. All those tests but the oxygen vacancies' had VASP's energies for the supercells, and not our DFT code's. The cells weren't relaxed again in our DFT code, which would usually change the energies only slightly. A capture's relaxation and emission peak are more sensitive to that."}, "notes": ["Charges from +3 to −1 were calculated, in a supercell of 60 atoms whose images lie 10.3 Å apart. There, at one mean-value k-point, away from Γ, VASP relaxed 15 defect structures with PBEsol, and then, with r²SCAN, the best at each charge that the defect held. A relaxation stops, often at its first step in the second functional, once it is predicted to gain under 4 meV more in the first or 8 meV in the second, and that gain is counted. One that runs out of steps may have up to 50 meV left. The size correction (after Kumagai and Oba) uses a static permittivity of 14 to 41 by axis.", "Where Ti has a partly filled d or f shell, its levels are less sure, since r²SCAN misplaces such a shell.", "This Ti has no valence electron left to give once the defect's charge is −1, so at +1 the further holes are on the host's atoms, some of which may have formed a new bond. Only the nearest neighbours are listed, so longer bonds may be left out. In such a compound of Nb, HSE06's gap may be too wide as well as too narrow, and the levels' depths err with it. The edges' error also passes into the formation energies of charged states, and of those with a shallow or localised carrier.", "The remaining notes are on the crystal's structure and ground state.", "In a wide-gap oxide of Ti, V, Nb, Ta, Mo or W, the gap in r²SCAN is typically 0 to 15% below the measured edge of absorption, by our tests."], "structure": {"cell": {"a": 7.401, "b": 11.563, "c": 5.241, "beta": 131.53}, "sites": [["La", "4e", 0, 0.1287, 0.25], ["Nb", "4e", 0, 0.6069, 0.25], ["O", "8f", 0.1497, 0.2949, 0.6602], ["O", "8f", 0.2386, 0.4665, 0.179]], "relaxed_in": "r²SCAN", "starting_structure": "a measured one from the Crystallography Open Database"}, "values": {"host_band_gap_eV": 5.37, "stable_charges": [2, 1, -1], "transition_levels": [{"charges": "+2/+1", "above_valence_band_eV": 0.93, "below_conduction_band_eV": 4.43}, {"charges": "+1/-1", "above_valence_band_eV": 1.15, "below_conduction_band_eV": 4.22}], "formation_energy_with_fermi_level_at_valence_band_top_eV": {"+2": -0.33, "+1": null, "0": 1.92, "-1": 2.9}, "formation_energy_with_fermi_level_in_mid_gap_eV": 0.21, "growth_for_these_energies": {"favours_the_defect": "most", "chemical_potentials_from_elements_at_0_K_eV": {"Ti": -7.84, "Nb": -7.82}, "in_equilibrium_with": ["O₂ gas at 1000 K and 1 bar", "solid La₂Ti₂O₇ from the Materials Project"]}, "unpaired_electrons": {"+2": 1, "+1": null, "-1": 0}, "capture_of_a_carrier": {"charge_before": 0, "captures": "electron", "zero_phonon_line_eV": 4.39, "relaxation_energy_eV": null, "mean_phonon_energy_meV": null, "huang_rhys_factor": null, "classical_barrier_to_nonradiative_capture_eV": null, "emission_peak_if_radiative_eV": null, "emission_width_at_300_K_eV": null}}, "ground_state": {"method": "r²SCAN", "program": "our DFT code", "energy_above_hull_meV_per_atom": 0, "magnetic_order": "none"}, "notes_on_the_results": {"notes": ["Aligned by the mean electrostatic potential, HSE06's valence-band top lies 0.69 eV below r²SCAN's, and its conduction-band bottom 0.39 eV above r²SCAN's, whose gap is 4.29 eV with the supercell's settings. Unless it is said below, a deep level stays put while those edges move, so its depth changes by that edge's shift.", "The formation energies and levels are from single points in our DFT code with r²SCAN, at the same k-point, on the structures that VASP relaxed: the perfect cell's and the defect's at charges of +3, +2, +1, 0 and −1. The elements' energies are our DFT code's too, as the chemical potentials are. The structures, the spins, the orbitals that decide which states count and the relaxation that follows a capture are VASP's. So are r²SCAN's own gap and band edges above, and the energy by which the perfect crystal traps a carrier, which therefore compares only roughly with the energies here.", "The level (+1/−1) takes more than one electron at once (negative U), and there the charge 0 lies 0.17 eV higher.", "At a charge of −1, it has 4 O at 1.82 to 1.90 Å, where Nb had 4 O at 1.85 to 1.91 Å. At a charge of +1, it has 6 O at 1.88 to 2.08 Å, where Nb had 4 O at 1.85 to 1.91 Å, and lies 0.5 Å off the site, and 2 O atoms have moved 0.7 Å off their sites. At a charge of +2, with one unpaired electron and 79% of the atoms' spin on two O, it has 6 O at 1.84 to 2.06 Å, where Nb had 4 O at 1.85 to 1.91 Å, and lies 0.7 Å off the site, and one O atom has moved 1.2 Å off its site.", "At a charge of 0 the defect can capture an electron from the conduction-band bottom, which frees 4.39 eV. The energy that the atoms then give to phonons is too sensitive to the small forces that were left on the initial structure, so it isn't given, and nor is what follows from it. Any error in HSE06's gap passes into these energies. This capture is at the level (0/−1), 0.98 eV above the valence-band top and 4.39 eV below the conduction-band bottom. That isn't among the levels above, since the state at a charge of 0 misses being stable by 0.17 eV where it comes nearest. In that state, with one unpaired electron and 64% of the atoms' spin on one O, it has 4 O at 1.79 to 1.97 Å, where Nb had 4 O at 1.85 to 1.91 Å, and lies 0.3 Å off the site. The electron is taken from its band's edge, though by this method it first traps itself in this crystal, by 0.70 eV, which would lower the zero-phonon line by as much.", "O₂ is taken as no richer than at 1000 K and 1 bar, and all else is at 0 K. With the Fermi level near enough to the valence-band top, or less than 2.47 eV below the conduction-band bottom, its energy is below zero, so it would form until it had pushed the Fermi level back.", "With two or more holes, this defect may have a lower structure than the search found, since two O atoms can then bond, and not every pair was tried. So the values that this is likeliest to change aren't given, and the others are for the structures that were found."]}, "run_times": {"this_property": ["Our DFT code, r²SCAN single point, 7 runs: from 9 s (12 atoms, 60 k-points) to 62 s (60 atoms, 1 k-point, charged cell) on 4 vCPUs, summing to 4.1 min.", "Our DFT code, HSE06 single point with band energies (12 atoms, 32 k-points, bands at 6 k-points): 83 s on 16 vCPUs (AMD EPYC).", "Our DFT code, r²SCAN single point with band energies (12 atoms, 128 k-points, bands at 4 k-points): 12 s on 4 vCPUs (AMD EPYC).", "Our DFT code, r²SCAN DFPT Γ-point phonons, permittivity and Born charges with their ground state (12 atoms, 60 k-points, further k-points of its own for the field's response): 13 s on 16 vCPUs (AMD EPYC).", "Our DFT code, r²SCAN DFPT Γ-point phonons with their ground state (12 atoms, 224 k-points): 48 s on 16 vCPUs (Intel Xeon).", "pydefect, finite-size charge corrections, 18 runs: 2 to 3 s each on 4 vCPUs (AMD EPYC), summing to 44 s.", "Its runs, timed or not, include those on the perfect crystal, and any on an element, but not those behind its hull of competing phases."]}}